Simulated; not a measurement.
{"formula": "BaSr4Te5", "space_group": "I4/mmm", "property": "Bader charges", "method": {"name": "r²SCAN+rVV10, with Bader's analysis of the density", "program": "our DFT code", "known_error": "In our tests on over 100 crystals, our DFT code's and VASP's mean charges of an element differed by 0.01 e in the median, and by about 0.3 e at most, in perchlorates, where our DFT code's match a calculation with all the electrons."}, "notes": ["Sites are numbered by element in the order of the structure's list, and are given only where an element's atoms differ by 0.05 e or more.", "A Bader charge is not an oxidation state: in a salt it's usually smaller, and in an alloy it also counts how the atoms share the space.", "Our own script averages the atoms' charges, and gives any maximum of the density on a bond between two like atoms of a non-metal or metalloid to those atoms.", "The values leave out spin–orbit coupling.", "The remaining notes are on the crystal's structure and ground state.", "The gap in r²SCAN+rVV10 is typically 20 to 30% too narrow, by our tests.", "With spin–orbit coupling a gap in r²SCAN+rVV10 is usually too narrow, so it needn't be nearer the real one than the gap without."], "structure": {"cell": {"a": 4.773, "c": 33.679}, "sites": [["Ba", "2a", 0, 0, 0], ["Sr", "4e", 0, 0, 0.201], ["Sr", "4e", 0, 0, 0.3986], ["Te", "2b", 0, 0, 0.5], ["Te", "4e", 0, 0, 0.1026], ["Te", "4e", 0, 0, 0.2997]], "relaxed_in": "r²SCAN+rVV10", "starting_structure": "a calculated one from the Alexandria database"}, "values": {"mean_charges_e": {"Ba": 1.38, "Sr": 1.49, "Te": -1.47}, "charges_of_unlike_sites_e": {"Te1": -1.41, "Te2": -1.48, "Te3": -1.49}, "mean_basin_volumes_Å3": {"Ba": 27.9, "Sr": 21.1, "Te": 54.3}}, "ground_state": {"method": "r²SCAN+rVV10", "program": "our DFT code", "energy_above_hull_meV_per_atom": 13, "magnetic_order": "none"}, "run_times": {"this_property": ["Our DFT code, r²SCAN+rVV10 single point with Bader charges (10 atoms, 128 k-points): 25 s on 4 vCPUs (AMD EPYC)."]}}